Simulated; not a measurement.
{"formula": "SrCa2Au4", "space_group": "Immm", "property": "relaxed structure and formation energy", "method": {"name": "r²SCAN", "program": "dft", "known_error": "On alloys and other crystals with few anions or none in our tests, it missed measured formation enthalpies by 0.05 eV per atom and volumes by 1.5% on average. Its competing phases and elements may have used one too. Put on one zero, their energies agreed within 0.13 meV per atom in nine of ten, but about one magnetic run in fifty ended in another state."}, "notes": ["A learned potential took the relaxation's first steps, and DFT finished it. No distortion of lower symmetry was looked for, except any that an order of spins or orbitals brings, so the crystal may be unstable against one.", "The values with spin–orbit coupling rest on a further run, with no atom moved. All the others leave it out.", "The hull is built from a list of measured and predicted phases of these elements, in the same method. Most of those were relaxed by a learned potential and then loosely by DFT, which in a few left the potential's cell as it was.", "In our tests the cohesive energies of 22 transition metals missed by 0.4 eV per atom on average, and a compound carries its elements' errors in proportion.", "The states at the Fermi level are averaged over about 0.1 eV.", "A label such as Au1 counts that element's sites, in the structure's order.", "The formation energy is relative to fcc Sr (ferromagnetic in r²SCAN, unlike the real metal; the moments lower it by about 8 meV per atom), fcc Ca and fcc Au.", "Our list of phases has no other structure of this formula, so none was compared."], "values": {"formation_energy_eV_per_atom": -0.836, "energy_above_hull_meV_per_atom": 0, "cohesive_energy_eV_per_atom": 3.64, "band_gap_eV": 0.0, "states_at_fermi_level_per_eV_per_atom": 0.4, "unenhanced_sommerfeld_coefficient_mJ_per_K2_per_mol_of_atoms": 0.94, "density_g_per_cm3": 8.88, "volume_Å3_per_atom": 25.52, "magnetic_order": "none", "formation_energy_with_spin_orbit_eV_per_atom": -0.83, "band_gap_with_spin_orbit_eV": 0.0, "states_at_fermi_level_with_spin_orbit_per_eV_per_atom": 0.41, "dimensions_of_bonding": 3, "is_polar": false, "nearest_neighbours_Å": {"Au–Au": 2.77, "Ca–Au": 3.07, "Sr–Au": 3.31}, "neighbours": {"Sr": "12 Au (8 at 3.31 and 4 at 3.71 Å)", "Ca": "7 Au (5 at 3.07 and 2 at 3.08 Å)", "Au1": "3 Au (1 at 2.77 and 2 at 2.83 Å), 2 Ca at 3.08 Å and 4 Sr at 3.31 Å", "Au2": "2 Au at 2.83 Å, 5 Ca at 3.07 Å and 2 Sr at 3.71 Å"}, "shortest_distances_of_other_pairs_Å": {"Ca–Ca": 3.89}, "lowest_mixture_of_other_formulas": [{"formula": "CaAu", "space_group": "P2_1/m", "share_of_atoms": 0.571, "formation_energy_eV_per_atom": -0.853, "structure_is_by_analogy": true}, {"formula": "SrAu2", "space_group": "Imma", "share_of_atoms": 0.429, "formation_energy_eV_per_atom": -0.793, "structure_is_from": "the Materials Project"}], "energy_above_that_mixture_meV_per_atom": -9}, "structure": {"cell": {"a": 4.019, "b": 4.485, "c": 19.822}, "sites": [["Sr", "2a", 0, 0, 0], ["Ca", "4j", 0.5, 0, 0.3123], ["Au", "4i", 0, 0, 0.4301], ["Au", "4j", 0.5, 0, 0.1572]], "relaxed_in": "r²SCAN", "before_relaxation": {"source": "a guess, made by putting other elements into another crystal's structure, and relaxing or resizing it with learned potentials", "space_group": "Immm", "cell": {"a": 4.007, "b": 4.548, "c": 19.618}, "sites": [["Sr", "2a", 0, 0, 0], ["Ca", "4j", 0.5, 0, 0.3119], ["Au", "4i", 0, 0, 0.4301], ["Au", "4j", 0.5, 0, 0.1551]]}}, "notes_on_the_results": {"notes": ["The relaxed crystal is itself among the listed phases, one built by analogy with a form of BaCa₂Au₄.", "No lower state came from starting with parallel spins."]}, "run_times": {"relaxation_and_ground_state": ["The learned potential PET-MAD, first guess at the structure, which DFT may not use (7 atoms): 17 s on 4 vCPUs (Intel Xeon).", "r²SCAN single point, 5 runs (7 atoms): from 11 s (64 k-points, spin-polarised) to 19 s (512 k-points) on 4 vCPUs (AMD EPYC), summing to 72 s.", "r²SCAN relaxation (7 atoms, 200 k-points, 6 steps): 13 s on 16 vCPUs (AMD EPYC).", "r²SCAN single point with band energies (7 atoms, 240 k-points, bands at 239 k-points): 16 s on 16 vCPUs (AMD EPYC).", "r²SCAN single point with density of states (7 atoms, 147 k-points, 1,176-point k-mesh for the density of states): 12 s on 16 vCPUs (AMD EPYC).", "r²SCAN+SOC single point with density of states (7 atoms, 147 k-points, 1,176-point k-mesh for the density of states): 29 s on 16 vCPUs (AMD EPYC).", "Together these used 25 vCPU-minutes."]}}